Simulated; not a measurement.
{"formula": "RbLi2VSe4", "space_group": "I-42m", "property": "relaxed structure and formation energy", "method": {"name": "r²SCAN+rVV10", "program": "dft"}, "notes": ["A learned potential took the relaxation's first steps, and DFT finished it. No distortion of lower symmetry was looked for, except any that an order of spins or orbitals brings, so the crystal may be unstable against one.", "The hull is built from a list of measured and predicted phases of these elements, in the same method. Most of those were relaxed by a learned potential and then loosely by DFT, which in a few left the potential's cell as it was.", "In our tests the cohesive energies of 22 transition metals missed by 0.4 eV per atom on average, and a compound carries its elements' errors in proportion.", "The formation energy is relative to bcc Rb, bcc Li, bcc V and trigonal Se.", "Our list of phases has no other structure of this formula, so none was compared.", "The gap in r²SCAN+rVV10 is typically 20 to 30% too narrow, by our tests."], "structure": {"cell": {"a": 6.952, "c": 8.695}, "sites": [["Rb", "2a", 0, 0, 0], ["Li", "4d", 0, 0.5, 0.25], ["V", "2b", 0, 0, 0.5], ["Se", "8i", 0.1881, 0.1881, 0.3467]], "relaxed_in": "r²SCAN+rVV10", "before_relaxation": {"source": "a calculated one from the Alexandria database", "space_group": "I-42m", "cell": {"a": 7.004, "c": 8.987}, "sites": [["Rb", "2a", 0, 0, 0], ["Li", "4d", 0, 0.5, 0.25], ["V", "2b", 0, 0, 0.5], ["Se", "8i", 0.1872, 0.1872, 0.3483]]}}, "values": {"formation_energy_eV_per_atom": -1.113, "energy_above_hull_meV_per_atom": 69, "cohesive_energy_eV_per_atom": 3.59, "band_gap_eV": 1.13, "gap_is_direct": true, "least_direct_gap_eV": 1.13, "density_g_per_cm3": 3.68, "volume_Å3_per_atom": 26.26, "magnetic_order": "none", "dimensions_of_bonding": 3, "is_polar": false, "nearest_neighbours_Å": {"V–Se": 2.28, "Li–Se": 2.67, "Rb–Se": 3.34}, "neighbours": {"Rb": "8 Se (4 at 3.34 and 4 at 3.54 Å) [RbSe₈ triangular dodecahedron]", "Li": "4 Se at 2.67 Å [LiSe₄, with angles of 96 and 143°]", "V": "4 Se at 2.28 Å [VSe₄ tetrahedron]", "Se": "1 V at 2.28 Å, 2 Li at 2.67 Å and 2 Rb at 3.34 and 3.54 Å"}, "lowest_mixture_of_other_formulas": [{"formula": "Rb2LiVSe4", "space_group": "Fddd", "share_of_atoms": 0.452, "formation_energy_eV_per_atom": -1.24, "structure_is_from": "our own calculations"}, {"formula": "Li2Se", "space_group": "Fm-3m", "share_of_atoms": 0.242, "formation_energy_eV_per_atom": -1.42, "structure_is_from": "the Materials Project"}, {"formula": "LiV2Se4", "space_group": "C2/m", "share_of_atoms": 0.226, "formation_energy_eV_per_atom": -1.047, "structure_is_by_analogy": true}, {"formula": "Rb3VSe16", "space_group": "Fd-3", "share_of_atoms": 0.081, "formation_energy_eV_per_atom": -0.521, "structure_is_by_analogy": true}], "energy_above_that_mixture_meV_per_atom": 69}, "notes_on_the_results": {"notes": ["Through its 4 Se, Li shares corners with 4 Li (Li–Se–Li 134°) and 4 V. Through its 4 Se, V shares corners with 8 Li. That count leaves out Rb.", "No moments survive from a start with parallel spins.", "The band gap is direct, at the zone-boundary point k = (0, 0, 1). Here k is in the reciprocal axes of the conventional cell."], "on_the_method": {"known_error": "On compounds with a large volume per atom in our tests, it missed measured formation enthalpies by 0.06 eV per atom and volumes by 1.7% on average. Its competing phases and elements may have used any of our builds. Put on one zero, their energies agreed within 0.13 meV per atom in nine of ten, but about one magnetic run in fifty ended in another state."}}, "run_times": {"relaxation_and_ground_state": ["The learned potential PET-OMat, first guess at the structure, which DFT may not use (8 atoms): 13 s on 4 vCPUs (AMD EPYC).", "r²SCAN+rVV10 single point, 2 runs (8 atoms): 16 s (192 k-points) and 19 s (75 k-points, spin-polarised) on 4 vCPUs (Intel Xeon).", "r²SCAN+rVV10 relaxation (8 atoms, 75 k-points, 5 steps): 14 s on 4 vCPUs (Intel Xeon).", "r²SCAN+rVV10 single point with band energies, 2 runs (8 atoms, 75 k-points): 13 s (bands at 12 k-points) and 15 s (bands at 59 k-points) on 4 vCPUs (Intel Xeon).", "Together these used 6.0 vCPU-minutes."]}}